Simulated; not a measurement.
{"material": "Nb5Te4", "space_group": "I4/m (87)", "method": "Plane-wave PAW DFT in our DFT code, on a perfect, fully ordered crystal, which may really be disordered, or stable only at another pressure or temperature. The main method, r²SCAN, relaxed it at 0 K within its space group, and searched its primitive cell for a lower electronic or magnetic state. Its Fermi surface is in r²SCAN, PBEsol, LAK (the meta-GGA of Lebeda, Aschebrock and Kümmel), HSE06 and r²SCAN with spin–orbit coupling, all from that structure and any moments, with no further search. Spin–orbit coupling is left out unless it's named. The interpolated bands were cut into sheets at a row of energies, for a thermal mean at 295 K, and Chambers's formula was summed over the electrons' semiclassical orbits on them, without magnetic breakdown. Except in any section on phonons, the scattering isn't calculated. Every state is assumed to have either the same mean free path λ or the same relaxation time, whose size then cancels from the weak-field Hall coefficient. In r²SCAN with spin–orbit coupling the sheets are the program's coarser ones, since the run with the usual ones failed. The Hall tensors for assumed scattering in r²SCAN with spin–orbit coupling, at 295 K, and any bands' parts of them, come instead from further runs, in which our own code summed the weak-field limit of Chambers's formula over the sheets' triangles, with no orbits. Those sheets were cut at the usual accuracy.", "definitions": "The Hall tensor R is that of E = (R B) × J, and is negative for electrons. Its mean is a third of its trace. The Hall density is 1/|eR|, from that mean, and counts the carriers only for a single round pocket. ρλ is the resistivity times an equal path, and its mean is that of the mean conductivity. The Hall mobility is the size of the mean R over the mean resistivity, so in an anisotropic metal it mixes directions. It's left out where the anisotropy is extreme, or puts it above the mobility for every choice of axes. The ballistic conductance is per area of the named plane. x lies along a, y in the plane of a and b, and z at right angles to both.", "tests": "Our tests, as shares of a Hall tensor's largest component (or of 0.5e-10 m³/C, if that is more), for assumed scattering: in the main method, finer meshes and sheets moved about 4,000 metals' tensors at 0 K by a median 0.3%, about one in 100 by over 10%, and the worst by 56%. Our own sum over the triangles stands in for the orbits where the usual sheets failed, where ρλ differs over tenfold between directions, or where the tensors at 0 and 295 K lie very far apart. In PBEsol, VASP with BoltzTraP2 repeated 131 cells of up to 8 atoms within a median 2.5% for equal paths and 5% for equal times, though a tenth were over about 20% off, and the worst 73%. The finer settings moved the mean transverse magnetoresistance at 100 T nm by a median 0.3% of itself and up to 20%, where it's over 0.001%. HSE06's k-mesh is twice as coarse as the others', and neither it nor the phonons' meshes were tested.", "lab_check": "Our Hall coefficients missed their lab check, which was fixed beforehand for equal paths. In 15 nonmagnetic compounds at room temperature, two of them silicides and none an aluminide, the main method's differed from the measured ones by a median 59%, with one sign wrong, and 5 of 14 elements' signs were wrong too. For equal times the compounds' differed by 57%, with no sign wrong. With the phonons' own scattering they differed by 39%, with no sign wrong, in the 14 that gave a value. Most of the measurements are of films or were read off figures, and three doubtful ones were left out. Other studies of three of our worst misses, which we looked for only afterwards, differ from those used by up to tenfold and lie nearer to ours, so these figures may overstate our errors up to twofold.", "series": ["The Nb–Te system: Hall coefficients", "Crystals in I4/m with 1+4 Nb and 4 X in the primitive cell: Hall coefficients"], "doubts": ["Some of these results are doubtful; see the notes after them."], "with_the_phonons'_scattering": "Its phonons weren't calculated, so its stability is unchecked too.", "Hall_coefficient_at_295_K_for_assumed_scattering_1e-10_m3_C": {"r²SCAN": {"equal_mean_free_paths": {"field along a": 0.573, "field along c": 0.629, "mean": 0.592}, "equal_relaxation_times": {"field along a": -2.0, "field along c": -4.83, "mean": -2.95}}, "PBEsol": {"equal_mean_free_paths": {"field along a": 0.331, "field along c": 1.72, "mean": 0.793}, "equal_relaxation_times": {"field along a": -2.99, "field along c": -4.09, "mean": -3.36}}, "LAK": {"equal_mean_free_paths": {"field along a": 0.124, "field along c": 0.014, "mean": 0.088}, "equal_relaxation_times": {"field along a": -2.05, "field along c": -4.95, "mean": -3.02}}, "HSE06": {"equal_mean_free_paths": {"field along a": 0.551, "field along c": -0.375, "mean": 0.242}, "equal_relaxation_times": {"field along a": -1.6, "field along c": -4.68, "mean": -2.62}}, "r²SCAN with spin–orbit coupling": {"equal_mean_free_paths": {"field along a": 0.642, "field along c": 0.321, "mean": 0.535}, "equal_relaxation_times": {"field along a": -0.981, "field along c": -5.62, "mean": -2.52}}}, "its_mean_for_equal_paths": {"sign": "All 5 methods with a value have it positive, though they share that assumption.", "range_across_methods_1e-10_m3_C": 0.705, "as_percent_of_their_mean_size": 160.0, "equal_times_give_the_opposite_sign_in": ["r²SCAN", "PBEsol", "LAK", "HSE06", "r²SCAN with spin–orbit coupling"]}, "by_band_in_r²SCAN_for_equal_paths": {"about": "The bands near the Fermi level, upwards in energy, but for those with next to no part. Two that a screw axis sticks together on a face of the zone count as one.", "bands": [{"percent_of_the_conductivity": 29.0, "part_of_the_mean_Hall_coefficient_1e-10_m3_C": 1.35}, {"percent_of_the_conductivity": 39.5, "part_of_the_mean_Hall_coefficient_1e-10_m3_C": 2.33}, {"percent_of_the_conductivity": 27.9, "part_of_the_mean_Hall_coefficient_1e-10_m3_C": -1.75}, {"percent_of_the_conductivity": 3.6, "part_of_the_mean_Hall_coefficient_1e-10_m3_C": -1.34}]}, "magnetoresistance": {"about": "The rise of the resistivity in a field, in % and to no finer than 0.001, for equal paths. It depends only on the field times the path. A mean is over fields and currents along x, y and z. These values have no lab check.", "transverse_mean": {"r²SCAN": {"100 T nm": 1.9, "1000 T nm": 58.0}, "PBEsol": {"100 T nm": 2.2, "1000 T nm": 62.0}, "LAK": {"100 T nm": 1.7, "1000 T nm": 57.0}, "HSE06": {"100 T nm": 1.5, "1000 T nm": 53.0}, "r²SCAN with spin–orbit coupling": {"100 T nm": 1.8, "1000 T nm": 57.0}}, "longitudinal_mean": {"r²SCAN": {"100 T nm": 1.0, "1000 T nm": 23.0}, "PBEsol": {"100 T nm": 1.1, "1000 T nm": 25.0}, "LAK": {"100 T nm": 0.97, "1000 T nm": 23.0}, "HSE06": {"100 T nm": 0.9, "1000 T nm": 21.0}, "r²SCAN with spin–orbit coupling": {"100 T nm": 0.98, "1000 T nm": 23.0}}, "in_r²SCAN_at_100_T_nm": {"field along x": {"current along x": 1.4, "current along y": 3.4, "current along z": 1.4}, "field along y": {"current along x": 3.4, "current along y": 1.4, "current along z": 1.4}, "field along z": {"current along x": 1.0, "current along y": 1.0, "current along z": 0.32}}}, "Fermi_surface": {"r²SCAN": {"rho_lambda_1e-16_ohm_m2": {"along a": 30.3, "along c": 16.5, "mean": 23.7}, "mean_speed_1e5_m_s": 3.75, "ballistic_conductance_1e15_S_m2": {"(001)": 0.402, "(100)": 0.272, "(110)": 0.273, "(101)": 0.387, "(111)": 0.375}}, "PBEsol": {"rho_lambda_1e-16_ohm_m2": {"along a": 31.5, "along c": 16.3, "mean": 24.0}, "mean_speed_1e5_m_s": 3.45, "ballistic_conductance_1e15_S_m2": {"(001)": 0.402, "(100)": 0.263, "(110)": 0.264, "(101)": 0.386, "(111)": 0.374}}, "LAK": {"rho_lambda_1e-16_ohm_m2": {"along a": 29.7, "along c": 16.3, "mean": 23.3}, "mean_speed_1e5_m_s": 3.89, "ballistic_conductance_1e15_S_m2": {"(001)": 0.407, "(100)": 0.277, "(110)": 0.279, "(101)": 0.392, "(111)": 0.38}}, "HSE06": {"rho_lambda_1e-16_ohm_m2": {"along a": 30.6, "along c": 16.4, "mean": 23.8}, "mean_speed_1e5_m_s": 4.48, "ballistic_conductance_1e15_S_m2": {"(001)": 0.398, "(100)": 0.269, "(110)": 0.271, "(101)": 0.385, "(111)": 0.375}}, "r²SCAN with spin–orbit coupling": {"rho_lambda_1e-16_ohm_m2": {"along a": 31.4, "along c": 16.6, "mean": 24.2}, "mean_speed_1e5_m_s": 3.64, "ballistic_conductance_1e15_S_m2": {"(001)": 0.396, "(100)": 0.263, "(110)": 0.264, "(101)": 0.381, "(111)": 0.37}}}, "at_0_K": {"Hall_coefficient_1e-10_m3_C": {"r²SCAN": {"equal_mean_free_paths": {"field along a": 1.02, "field along c": 1.46, "mean": 1.16}, "equal_relaxation_times": {"field along a": -2.26, "field along c": -5.09, "mean": -3.21}}}, "largest_change_of_a_component_with_finer_meshes_and_sheets_in_r²SCAN": {"equal_mean_free_paths": {"1e-10_m3_C": 0.004, "percent_of_the_largest_component": 0.3}, "equal_relaxation_times": {"1e-10_m3_C": 0.018, "percent_of_the_largest_component": 0.4}}}, "copper_calculated_likewise": {"Hall_coefficient_at_295_K_1e-10_m3_C": {"with_the_phonons'_scattering": {"r²SCAN": -0.399, "PBEsol": -0.389, "RPBE": -0.477}, "equal_mean_free_paths": {"r²SCAN": -0.357, "PBEsol": -0.358, "LAK": -0.35, "HSE06": -0.375}, "equal_relaxation_times": {"r²SCAN": -0.452, "PBEsol": -0.453, "LAK": -0.444, "HSE06": -0.472}}, "transverse_magnetoresistance_at_100_T_nm_percent": {"r²SCAN": 0.027, "PBEsol": 0.027, "LAK": 0.027, "HSE06": 0.028}}, "structure_in_r²SCAN": {"conventional_cell": {"lengths_A": [10.3674, 10.3674, 3.7218], "angles_deg": [90.0, 90.0, 90.0]}, "primitive_vectors_A": [[-5.1837, 5.1837, 1.8609], [5.1837, -5.1837, 1.8609], [5.1837, 5.1837, -1.8609]], "fractional_sites": [["Nb", 0.0, 0.0, 0.0], ["Nb", 0.3824, 0.3136, 0.696], ["Nb", 0.6176, 0.6864, 0.304], ["Nb", 0.3136, 0.6176, 0.9312], ["Nb", 0.6864, 0.3824, 0.0688], ["Te", 0.2842, 0.0625, 0.3467], ["Te", 0.7158, 0.9375, 0.6533], ["Te", 0.0625, 0.7158, 0.7783], ["Te", 0.9375, 0.2842, 0.2217]]}, "notes_on_the_results": {"doubts": ["In HSE06 the program warned of a possible lower state, with a gap or unpaired spins, though true metals can get that warning too. None was searched for.", "The mean Hall coefficient's sign depends on the scattering: r²SCAN's for equal paths is the opposite of that for equal times, and so may be wrong.", "In r²SCAN its bands' parts of the mean Hall coefficient for equal paths nearly cancel, so unequal scattering could change even its sign.", "In r²SCAN with spin–orbit coupling the Hall tensor's terms change sharply with energy, which our row of energies may not resolve, so at 295 K it may be 10% off or more."]}, "run_times": ["r²SCAN relaxation of the crystal, with a search for lower electronic states, in our DFT code (9 atoms): 1,688 s on 32 vCPUs (AMD EPYC 9755).", "r²SCAN Fermi sheets at 295 K, with their orbits in a magnetic field, in our DFT code (9 atoms): 467 s on 16 vCPUs (Intel Xeon).", "r²SCAN Fermi sheets at 0 K, with their orbits in a magnetic field, in our DFT code, 2 runs (9 atoms): 41 to 296 s each on 16 vCPUs (AMD EPYC, Intel Xeon).", "PBEsol Fermi sheets at 295 K, with their orbits in a magnetic field, in our DFT code (9 atoms): 333 s on 16 vCPUs (Intel Xeon).", "LAK Fermi sheets at 295 K, with their orbits in a magnetic field, in our DFT code (9 atoms): 205 s on 16 vCPUs (AMD EPYC).", "HSE06 Fermi sheets at 295 K, with their orbits in a magnetic field, in our DFT code (9 atoms): 208 s on 16 vCPUs (AMD EPYC).", "r²SCAN with spin–orbit coupling Fermi sheets at 295 K, with their orbits in a magnetic field, in our DFT code, in which at least one calculation stopped for want of memory: 243 s on 16 vCPUs (AMD EPYC).", "r²SCAN with spin–orbit coupling Fermi sheets at 295 K, with their orbits in a magnetic field, in our DFT code (9 atoms): 144 s on 16 vCPUs (AMD EPYC).", "r²SCAN with spin–orbit coupling Fermi sheets at 295 K, for the sum over their triangles, in our DFT code, in which at least one calculation stopped for want of memory (9 atoms): 334 s on 16 vCPUs (AMD EPYC).", "r²SCAN with spin–orbit coupling Fermi sheets at 295 K, for the sum over their triangles, in our DFT code (9 atoms): 469 s on 32 vCPUs (AMD EPYC)."]}